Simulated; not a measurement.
{"formula": "Mg2HgTe3", "space_group": "Cc", "property": "point defect", "of": {"defect": "Li on Mg's site", "site": ["Mg", "4a", 0.0044, 0.2496, 0.5006]}, "method": {"name": "HSE06 supercell at one k-point, with the atoms held where r²SCAN+rVV10 left them after a search in PBEsol, and corrected for its size", "program": "VASP 6.6.1, with our DFT code for the band gap and the permittivities, and pydefect 0.10.1 for the correction", "known_error": "Only two deep acceptors' levels were checked, which were 0.06 and 0.13 eV deeper than measured."}, "notes": ["This Li has no valence electron left to give once the defect's charge is −1, so at +1 the further holes are on the host's atoms. Only the nearest neighbours are listed, so longer bonds may be left out.", "The remaining notes are on the crystal's structure and ground state.", "The gap in r²SCAN+rVV10 is typically 20 to 30% too narrow, by our tests.", "With spin–orbit coupling a gap in r²SCAN+rVV10 is usually too narrow, so it needn't be nearer the real one than the gap without."], "caution": "Some of these results are doubtful; see the notes after them.", "structure": {"cell": {"a": 7.917, "b": 13.709, "c": 7.936, "beta": 109.59}, "sites": [["Mg", "4a", 0, 0.0827, 0], ["Mg", "4a", 0.0044, 0.2496, 0.5006], ["Hg", "4a", 0.0025, 0.4159, 0.9991], ["Te", "4a", 0.3739, 0.0854, 0.1207], ["Te", "4a", 0.3771, 0.253, 0.6286], ["Te", "4a", 0.3832, 0.4161, 0.128]], "relaxed_in": "r²SCAN+rVV10", "starting_structure": "a calculated one from the Alexandria database"}, "values": {"host_band_gap_eV": 2.08, "stable_charges": [1, -1], "transition_levels": [{"charges": "+1/-1", "above_valence_band_eV": 0.24, "below_conduction_band_eV": 1.84}]}, "ground_state": {"method": "r²SCAN+rVV10", "program": "our DFT code", "energy_above_hull_meV_per_atom": 12, "magnetic_order": "none"}, "notes_on_the_results": {"notes": ["Charges from +1 to −1 were calculated, in a supercell of 48 atoms whose images lie 12.1 Å apart. There, at one mean-value k-point, away from Γ, VASP relaxed ten defect structures with PBEsol, and then, with r²SCAN+rVV10, the best at each charge that the defect held. A relaxation stops, often at its first step in the second functional, once it is predicted to gain under 4 meV more in the first or 8 meV in the second, and that gain is counted. One that runs out of steps may have up to 50 meV left. The size correction (after Kumagai and Oba) uses a static permittivity of 10.3 to 11.1 by axis. Of two sites it is on the one that is lowest at a charge of −1, by 0.00 eV in PBEsol. Its other charges were started only there, and on another site its levels may differ.", "VASP then ran HSE06 on two of the defect's structures and on the perfect cell, with the atoms held. Those are the states that were stable in r²SCAN or might become so, and the hybrid hasn't tested any other charge. The valence-band top is the perfect cell's highest level, moved by r²SCAN's step from its k-point to the true top, and the gap of 2.1 eV is HSE06's by our DFT code. These values leave out spin–orbit coupling, which narrows the ground state's gap by 0.24 eV.", "As the Fermi level rises through the gap, the defect's charge goes from +1 to −1. (+1/−1) lies 0.24 eV above the valence-band top and 1.84 eV below the conduction-band bottom. It takes more than one electron at once (negative U), and there the charge 0 lies 0.16 eV higher by a hydrogen-like estimate.", "Counting from the valence-band top, the study from r²SCAN+rVV10's energies, in the same gap, has (+1/−1) at 0.14 eV.", "At a charge of −1, it has 4 Te at 2.70 Å, where Mg had 4 Te at 2.78 Å. At a charge of +1, it has 4 Te at 2.60 to 2.79 Å, where Mg had 4 Te at 2.78 Å, and lies 0.6 Å off the site, and 2 Te atoms have moved 0.8 to 0.9 Å off their sites, and two Te have formed a bond of 2.85 Å."]}, "run_times": {"this_property": ["Our DFT code, r²SCAN single point, 2 runs (12 atoms): 13 s (3×3×3 k-mesh) and 30 s (96 k-points) on 4 vCPUs (AMD EPYC).", "Our DFT code, r²SCAN single point with band energies (12 atoms, 3×3×3 k-mesh, bands at 80 k-points): 18 s on 16 vCPUs (AMD EPYC).", "Our DFT code, r²SCAN single point with band energies, 4 runs (12 atoms): from 15 s (3×3×3 k-mesh, bands at 8 k-points) to 34 s (60 k-points, bands at 4 k-points) on 4 vCPUs (AMD EPYC), summing to 85 s.", "Our DFT code, HSE06 single point with band energies (12 atoms, 3×3×3 k-mesh, bands at 3 k-points): 2.5 min on 16 vCPUs (AMD EPYC).", "Our DFT code, r²SCAN DFPT Γ-point phonons, permittivity and Born charges with their ground state (12 atoms, 36 k-points, 6×6×6 k-mesh for the density and further k-points of its own for the field's response): 3.6 min on 16 vCPUs (AMD EPYC).", "pydefect, finite-size charge corrections, 11 runs: 2 to 3 s each on 4 vCPUs (AMD EPYC), summing to 27 s.", "Its runs, timed or not, include those on the perfect crystal, and the semilocal search for the defect's structures."]}}